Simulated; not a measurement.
{"formula": "La5RuSi2", "space_group": "Pbam", "property": "optical response and colour of a metal", "method": {"name": "r²SCAN", "program": "dft", "known_error": "In our tests on 21 metals, its reflectance near 633 nm missed the measured one by 4 percentage points in the median, but by 19 to 28 in copper, TiN and AuAl₂, and in an earlier test by 38 in VN."}, "notes": ["The spectrum is that of independent particles, without local fields or spin–orbit coupling. The free electrons' damping isn't calculated, but taken as 0.1 eV. The transitions between bands are smeared by 0.1 eV, and their lifetimes, which would smooth peaks and dips, are left out.", "A reflectance is a flat surface's at normal incidence, and the colour is that of its mirror reflection in daylight. They and ε are means over polarisations. The film is free-standing and has that mean ε, and the sunlight is AM1.5G. The sphere is far smaller than the wavelength, and a value for a range is a mean over photon energy. The dip is the lowest clear local minimum from 390 to 750 nm, and its place is only rough.", "r²SCAN misplaces the f levels of La, so the transitions from or to them are unreliable.", "The lowest plasmon is taken as the first energy at which ε₁ rises through zero with an ε₂ under 2, or under 5 if that zero is sharp. The strongest peak of energy loss can lie far higher. Over 8 eV ε₁ often grazes zero, so the plasmon can be many eV wide, and another zero could have counted. Its energy hasn't been tested against measurement."], "values": {"unscreened_plasma_energy_of_free_electrons_eV": 2.14, "least_unscreened_plasma_energy_over_polarisations_eV": 1.99, "polarisation_of_plasmon_and_onset": "along c", "lowest_plasmon_eV": 12.59, "interband_onset_eV": null, "reflectance_percent": {"450 nm": 51, "550 nm": 50, "633 nm": 52, "650 nm": 52}, "permittivity_at_633_nm": {"ε1": 2.4, "ε2": 20}, "dip_in_reflectance": {"wavelength_nm": 480, "reflectance_percent": 49}, "interband_ε2": {"0.5 eV": 51, "0.75 eV": 34, "1 eV": 28, "1.25 eV": 25, "1.5 eV": 22, "2 eV": 20, "3 eV": 16, "5 eV": 8.7}, "colour_CIELAB": {"L*": 76, "a*": 2, "b*": -1, "C*": 2}, "sunlight_absorbed_by_an_opaque_piece_percent": 46, "daylight_through_a_10_nm_film_percent": 24, "width_of_hyperbolic_range_eV": 0.0, "absorption_of_a_small_sphere_in_water_um2_per_um3": {"400 to 700 nm": 14, "700 to 1350 nm": 5.2}, "mean_interband_ε2_from_800_to_2500_nm": 30}, "structure": {"cell": {"a": 8.073, "b": 12.158, "c": 4.655}, "sites": [["La", "2a", 0, 0, 0], ["La", "4g", 0.1363, 0.2964, 0], ["La", "4h", 0.1968, 0.5708, 0.5], ["Ru", "2c", 0, 0.5, 0], ["Si", "4h", 0.0794, 0.8313, 0.5]], "relaxed_in": "r²SCAN", "starting_structure": "a guess, made by putting other elements into another crystal's structure, and relaxing or resizing it with learned potentials"}, "ground_state": {"method": "r²SCAN", "program": "dft", "energy_above_hull_meV_per_atom": 0, "magnetic_order": "none"}, "notes_on_the_results": {"notes": ["The free electrons' plasma energy is 2.14 eV (2.0 along a, 2.0 along b and 2.4 along c). The plasmon is given for light polarised along c, where the crystal conducts best. That polarisation's ε₁ first rises through zero at 0.97 eV, but with an ε₂ of 27 that is too damped to count as a plasmon. The lowest zero that is sharp, or has little loss, is the plasmon at 12.59 eV.", "For light polarised along c, the ε₂ of the transitions between bands is already over 1 at 0.3 eV, the lowest energy that is looked at, so no onset is given. A clear window, in which it stays under 1 just above the plasmon, is looked for only where the plasmon lies under 5 eV.", "At 633 nm, depending on the polarisation, it reflects 51% along a, 56% along b and 49% along c, a contrast of 7 points.", "The absorption of a small sphere of it in water has no strong, clear peak between 0.5 and 5 eV, but rises to 58 μm² per μm³ by 5 eV. The sphere's plasmon needs ε₁ near −3.5 and a small ε₂.", "From 2.40 eV to 2.88 eV, ε₁ is negative for one polarisation and positive for another, and that is the widest of several such stretches. But to count as hyperbolic it has to be larger in size than ε₂ in both, and no such range is 0.05 eV wide. Within that stretch it comes nearest at 2.83 eV, where ε is −1.7 + 18i along a, −1.3 + 17i along b and 1.6 + 19i along c."]}, "run_times": {"this_property": ["r²SCAN single point with independent-particle optics (16 atoms, 144 k-points, 72-point k-mesh for the optics, 336 bands, k·p interpolation between the k-points): 77 s on 16 vCPUs (AMD EPYC)."]}}